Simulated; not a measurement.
{"formula": "KHSeO3", "space_group": "P-1", "property": "dielectric response", "method": {"name": "r²SCAN perturbation theory, at 0 K", "program": "dft"}, "notes": ["Harmonic stretches of bonds to H lie several per cent above the real ones.", "Any group that turns in the real crystal, and would add to the static permittivity, is held here in one orientation.", "The indices and the reflectance, at normal incidence, hold well below the gap and above the vibrations, and the polarisability is by Clausius and Mossotti's relation. A single permittivity is a mean over directions, and the single index and the reflectance follow from the mean electronic permittivity. The principal indices are listed lowest first, and the birefringence is their spread.", "Tensors have x along a and y in the plane of a and b, and a Born tensor is that of the atom at its site's listed position, with a row for each direction of the field. An element's sites are numbered in the structure's order.", "The listed frequencies are harmonic, at Γ and transverse, with each degenerate set given once. Stability away from Γ wasn't calculated.", "The remaining notes are on the crystal's structure and ground state.", "The gap in r²SCAN is typically 20 to 30% too narrow, by our tests."], "structure": {"cell": {"a": 5.001, "b": 5.723, "c": 6.697, "alpha": 109.57, "beta": 107.19, "gamma": 91.27}, "sites": [["K", "2i", 0.1401, 0.3606, 0.2755], ["H", "2i", 0.2391, 0.8992, 0.4524], ["Se", "2i", 0.4439, 0.1764, 0.8251], ["O", "2i", 0.2226, 0.8471, 0.1795], ["O", "2i", 0.2625, 0.8876, 0.602], ["O", "2i", 0.3449, 0.3955, 0.7177]], "relaxed_in": "r²SCAN", "starting_structure": "a calculated one from the Materials Project"}, "values": {"static_permittivity": 6.4, "electronic_permittivity": 2.71, "ionic_permittivity": 3.69, "refractive_index": 1.65, "principal_refractive_indices": [1.615, 1.64, 1.686], "birefringence": 0.071, "reflectance_below_the_gap": 0.06, "electronic_polarisability_Å3_per_formula_unit": 7.42, "static_permittivity_tensor": [[6.1, -0.66, -0.36], [-0.66, 6.27, 0.95], [-0.36, 0.95, 6.83]], "electronic_permittivity_tensor": [[2.67, -0.06, 0.01], [-0.06, 2.77, 0.09], [0.01, 0.09, 2.7]], "born_charges_e": [{"site": "K", "mean": 1.25, "tensor": [[1.22, 0.01, 0.06], [0, 1.34, -0.08], [0.03, 0, 1.2]]}, {"site": "H", "mean": 0.63, "tensor": [[0.49, 0.04, -0.44], [-0.06, 0.11, 0.04], [-0.28, -0.32, 1.3]]}, {"site": "Se", "mean": 2.34, "tensor": [[2.39, -0.33, 0.38], [-0.22, 2.54, 0.44], [0.26, 0.66, 2.07]]}, {"site": "O1", "mean": -1.46, "tensor": [[-2.15, 0.04, 0.3], [0.27, -0.89, -0.05], [-0.01, 0.09, -1.35]]}, {"site": "O2", "mean": -1.37, "tensor": [[-0.94, -0.25, -0.08], [-0.11, -1.12, -0.78], [-0.02, -0.31, -2.04]]}, {"site": "O3", "mean": -1.39, "tensor": [[-1.01, 0.48, -0.22], [0.13, -1.98, 0.43], [0.02, -0.13, -1.18]]}], "infrared_active_frequencies_cm-1": [105, 114, 129, 143, 152, 216, 311, 363, 391, 590, 741, 772, 848, 1208, 3119], "permittivity_that_each_adds": [0.5, 0.34, 0.66, 0.27, 0.36, 0.74, 0.06, 0.06, 0.21, 0.15, 0.04, 0.17, 0.06, 0.01, 0.04], "other_optical_frequencies_cm-1": [85, 92, 102, 115, 121, 138, 146, 156, 191, 317, 351, 409, 607, 770, 830, 845, 1210, 3072], "highest_polar_longitudinal_frequency_cm-1": 3192}, "ground_state": {"method": "r²SCAN", "program": "dft", "energy_above_hull_meV_per_atom": 0, "magnetic_order": "none"}, "notes_on_the_results": {"notes": ["Of the 3.69 that the ions add to the mean permittivity, 0.74 comes from the vibration at 216 cm⁻¹ (kinetic energy 86% O), 0.66 from that at 129 cm⁻¹ (72% K, 15% Se and 13% O) and 0.50 from that at 105 cm⁻¹ (48% K and 43% O). The polar vibrations' mean frequency, weighted by what each adds and taken over inverse squares, is 152 cm⁻¹.", "The lowest optical vibration's kinetic energy is 69% Se and 24% O, and the highest one's 94% H.", "The structure's symmetry forbids piezoelectricity."], "on_the_method": {"known_error": "In our tests against measurements, in r²SCAN, electronic permittivities of main-group and closed-shell compounds were typically 4% too high (65 crystals), and static ones under 20 were 4% off (85, mostly measured at room temperature), but no tested crystal was molecular or hydrogen-bonded."}}, "run_times": {"this_property": ["r²SCAN DFPT Γ-point phonons, permittivity and Born charges with their ground state (12 atoms, 60 k-points, further k-points of its own for the field's response): 22 s on 16 vCPUs (AMD EPYC)."]}}